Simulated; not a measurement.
{"material": "amorphous Hf₀.₇Ga₀.₃O₁.₈₅ on GaN", "family": "amorphous insulators on GaN and silicon carbide", "design": {"channel": "GaN", "host": "Hf", "guest": "Ga", "share": 0.3, "nitrogen": 0}, "what": "band alignment of amorphous Hf₀.₇Ga₀.₃O₁.₈₅ on GaN(0001)", "method": "The line-up is the mean of 10 stacks in r²SCAN, and the insulator's edges are the median of 6 vibrating cells in dielectric-dependent PBE0. All were quenched with the learned potential PET-MAD. The channel's edges are HSE06's, with spin–orbit coupling. The code is our DFT code, but for the channel's lattice and spin–orbit shift and the permittivity, which are VASP's. The interfaces are abrupt, with no interlayer. A stack has a gap if r²SCAN gives it over 0.3 eV at its one k-point. The others are averaged in, and the barriers are unsound if they are the majority. The optical permittivity is from r²SCAN in VASP.", "check_against_measurements": {"summary": "Barriers for holes were compared with 18 photoemission values from three groups, mostly of simple oxides on GaN. A change of insulator within one group's values was 0.63 eV off, against 1.03 eV for predicting no change, but among the metal oxides alone it was hardly better than predicting no change. Barriers for electrons failed the same check (1.6 eV off, no better than no change), and oxynitrides, the interface's own dipole and the other properties are unchecked.", "properties": {"barrier for holes": {"bar": "missed, with an error in a change of 0.63 eV, where 0.5 was allowed and predicting no change gives 1.03", "least_change_taken_as_resolved": "0.65 eV"}}, "failed": {"barrier for electrons": "an error in a change of 1.63 eV, against a bar of 0.50 and 1.60 for predicting no change"}}, "known_limit": "Against 12 measured cases on GaN and SiC, ten of this method's conduction edges were within about 0.8 eV, as often high as low. MgO's was about 3 eV too low, and that of an oxide of Al and Ti 1.5 eV too high. So a change in the barrier for electrons between insulators was no better than predicting none.", "caveats": ["By our own rule, a cell is partly crystallised if its cations' strongest Bragg peak is over half a perfect crystal's. Glassy ones have 0.15 to 0.4 of it, and some lie between.", "The hybrid's gaps of these glasses can miss those of real films by about 2 eV either way. Silica's is 9.9 eV against a measured 8.9 (Afanas'ev and Stesmans, 2000), and MgO's barriers on GaN are 2.3 eV for holes and 0.1 for electrons, against a measured 1.2 and 2.8 (Supardan and colleagues, 2019)."], "against_photoemission": "This very pair wasn't compared. In the check's HfO₂ on GaN, the barrier for holes is 0.31 eV above the median of 2 series of measurements (whose values span 1.3 eV). This design may miss by another amount.", "percent_of_stacks_with_a_gap": 100.0, "channel_gap_ev": 3.154, "values": {"electron_barrier_ev": 1.718, "hole_barrier_ev": 1.096, "insulator_gap_ev": 5.968, "density_g_cm3": 7.637, "optical_permittivity": 3.803}, "standard_errors_of_sampling": {"electron_barrier_ev": 0.104, "hole_barrier_ev": 0.106, "insulator_gap_ev": 0.044, "density_g_cm3": 0.158, "optical_permittivity": 0.073}, "partly_crystallised_but_counted_with_the_rest": {"stacks": "0 of 10", "cells_of_the_glass": "0 of 6"}, "definitions": "The barrier for holes is the channel's valence edge less the insulator's, and that for electrons is the insulator's conduction edge less the channel's. By our own rule, the glass's valence edge passes over one filled level for every 20 anions, which in oxides usually puts it 0.2 to 0.7 eV under the highest, and with nitrogen can put it further. Its conduction edge passes over up to as many empty levels that are spread over fewer than ten atoms.", "run_times": ["r²SCAN and HSE06 on the channel's crystal in our DFT code (4 atoms): 11 s on 16 vCPUs (Intel Xeon).", "melt, quench and vibrations of the glass with PET-MAD, 6 runs (114 atoms): 1,248 to 3,515 s each on 4 vCPUs (AMD EPYC, Intel Xeon).", "r²SCAN relaxation of the glass in our DFT code, 6 runs (114 atoms): 141 to 385 s each on 16 vCPUs (AMD EPYC).", "levels of the glass in our DFT code, once with HSE06 and twice with dielectric-dependent PBE0, 6 runs (114 atoms): 635 to 1,113 s each on 16 vCPUs (AMD EPYC, Intel Xeon).", "melt and quench of the insulator on the channel with PET-MAD, 10 runs (291 atoms): 1,010 to 2,972 s each on 16 vCPUs (AMD EPYC, Intel Xeon).", "r²SCAN relaxation of the stack in our DFT code, 10 runs (381 atoms): 409 to 801 s each on 16 vCPUs (AMD EPYC, Intel Xeon)."]}